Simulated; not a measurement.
{"what": "Modifying a surface, as before an etch: H replaced by Cl, on 4H-SiC(000-1), with one H on each top C atom", "coverage": "9 exchanges in the cell, which is 9.2 per nm², or 3/4 for each (1×1) cell of the unreconstructed face", "series": "The coverage changes, through 1, 3, 6, 9 and 12 in the cell.", "method": "Plane-wave PAW DFT in our DFT code, with a smooth cutoff centred on 570 eV, a Γ-centred 3×3 mesh, a dipole correction, and Gaussian smearing of 0.02 eV, extrapolated to zero. Slabs and gases were relaxed in r²SCAN+rVV10. RPBE, rev-vdW-DF2 and HSE06 are single points on the r²SCAN+rVV10 structures and lattice, and of those only rev-vdW-DF2 has dispersion. The cell keeps the untreated lattice, so a modified layer can be strained. Energies have no zero-point, thermal or spin–orbit terms, and none is a barrier. Each slab's energy had a search for lower electronic states, spin-polarised ones included (a lighter one in HSE06). Each gas is the lowest of a few shapes, in each functional's own lowest spin, which needn't be the measured ground state.", "starting_surface": "C₄₈H₂₄Si₄₈, over 98.3 Å². The slab was cut from the bulk crystal, with 4 bilayers and an H-capped back. The lowest bilayer and its H are held. It ends on a hexagonally stacked bilayer, which is one of this polytype's two sorts of terrace.", "search": "Basin hopping with short anneals, on the learned potentials PET-MAD-XS and PET-MAD-S (1.6), which have no spin, tried 14,538 structures, with the added atoms on the surface, in its bonds and beneath it. From the lowest, 200 more were tried on another learned potential. The lowest structures at a lower coverage (repeated at other sites) and with other added elements were also tried here, first on a learned potential. The surface's own atoms could move, but none was added or lost beyond the exchange, which fixes only the net composition. A structure didn't count if a molecule had come off (but for a hydride that hydrogen bonds hold), if two like added atoms had bonded, if one lay among the held atoms, or if it stood over 6 Å above the starting top. DFT calculated 10 of them and relaxed 8, with PET-MAD-S choosing the optimiser's steps. The lowest in this cell needn't be the real surface's form, nor one that it can reach.", "known_errors": "This kind's check against measurements passed for structures, and missed for energies and levels. In r²SCAN+rVV10, 25 bond lengths of adatoms on metals, Si and Ge were off by a mean 1.3% (0.03 Å), and the commonest site was right in all 30 layers, though for I on Ni(100) the lowest structure was a rebuilt one, and not the measured overlayer. It overbound H, O, Cl and I on metals by a mean 12% of the bond to the free atom (0.41 eV in 14 cases, against a mark of 8%), and by 28% in the four with a halogen. On those 14, rev-vdW-DF2 erred by 12% and RPBE by 5%. They take the lowest calculated coverage, which can be below the measured one. In r²SCAN+rVV10, eight changes of a work function, ionisation energy or electron affinity were off by a mean 38% (0.51 eV, against a mark of 25%), and 11 of 12 measured signs were right. The largest error was 87% (2.6 eV), for O on diamond, where the search found a rebuilt layer that the real surface needn't have. No binding energy was checked on a semiconductor. Against nine measured enthalpies of reactions among main-group gases, the bare electronic energies were off by a mean 2% (0.16 eV) in r²SCAN+rVV10, 8% in RPBE, 5% in rev-vdW-DF2 and 2% in HSE06. Against four of tungsten's fluorides, which also lack spin–orbit coupling, r²SCAN+rVV10 overbound by a mean 7% (0.9 eV). Removal energies haven't been checked against measurements, and aren't etch rates. They can jump by several eV between coverages, with how well the hole heals. Of about 1,600 whose remaining atoms another calculation also reached, a fifth were over 10% lower with the rest in its lowest known form. RPBE's removal energies can be far below the others'. In one test each on Si, TiN and HfO₂, relaxing the slabs in RPBE at its own volume raised them by 1, 5 and 19% (up to 0.65 eV), which closed under a fifth of that difference. A second search, twice as hard and from another seed, ended over 0.05 eV a cell above or below the first in 3 of 78 plain overlayers, and in 33 of 76 rebuilt layers. Those 33 differed by a median 3% of the mean reaction energy (0.04 eV), and four by over 10%. On the same structures and one k-point, VASP differed from our DFT code by a mean 0.7% in both 173 reaction energies (0.01 eV) and 100 removal energies (0.03 eV). Lower structures can still have been missed. A rebuilt layer's shift of levels depends on the structure that its search ended in, which all the methods share. In 76 such layers a second search moved it by a mean 22% (0.24 eV) in r²SCAN+rVV10, and by up to 2 eV, with a change of sign. It moved 78 plain overlayers' shifts by a mean 4%, and seven of those by 0.05 to 0.5 eV.", "lowest_structure_in_r²SCAN+rVV10": "Back bonds broken in the cell, besides those of the atoms that were exchanged: 27. Added atoms that lie beneath a neighbour: 0. Atoms other than H, N, O, S and halogens that lie over 1.2 Å from the starting places that they best match: 12 C (up to 2.0 Å) and 12 Si (up to 1.8 Å). With so many moved, another matching of the atoms could give far fewer broken and new bonds. New bonds among the surface's own atoms: 12 C–C and 15 C–Si.", "reaction_energies_eV (negative is downhill)": [{"reaction": "H(surface) + HCl(g) → Cl(surface) + H₂(g)", "mean_from_the_starting_surface": {"r²SCAN+rVV10": 0.96, "RPBE": 1.32, "rev-vdW-DF2": 0.79, "HSE06": 1.24}, "methods_on_its_sign": "they agree", "mean_from_6_to_9_in_the_cell": {"r²SCAN+rVV10": 0.99, "RPBE": 1.47, "rev-vdW-DF2": 0.76, "HSE06": 1.31}}, {"reaction": "H(surface) + 1/2 Cl₂(g) → Cl(surface) + 1/2 H₂(g)", "mean_from_the_starting_surface": {"r²SCAN+rVV10": 0.0, "RPBE": 0.41, "rev-vdW-DF2": -0.07, "HSE06": 0.26}, "methods_on_its_sign": "they disagree"}], "taking_off_an_atom": {"about": "The energy to take one atom of the surface into the gas, alone or with ligands from within 5 Å. PET-MAD-S ranked up to 12 unlike atoms that have enough within that reach, mostly with only their own and the nearest others, and DFT relaxed what the easiest of those left behind. That had no further search, so each value is an upper bound on its reaction's energy in this cell. A lone atom was taken from a modified site. Bonds and moves are net changes, since a like atom can drop into the hole. Only these products were tried.", "from_this_surface": [{"leaves_as": "SiCl(g)", "its_unpaired_electrons_in_r²SCAN+rVV10": 1, "energy_eV": {"r²SCAN+rVV10": 6.51, "RPBE": 4.69, "rev-vdW-DF2": 6.12, "HSE06": 6.25}, "methods_on_the_sign": "they agree", "bonds_cut": {"C–Si": 3}, "its_ligands": "It had 1 of its 1 ligand already.", "atoms_tried": 10, "largest_move_of_the_rest_Å": 0.45}, {"leaves_as": "SiCl₄(g)", "its_unpaired_electrons_in_r²SCAN+rVV10": 0, "energy_eV": {"r²SCAN+rVV10": 7.16, "RPBE": 4.16, "rev-vdW-DF2": 6.95, "HSE06": 6.48}, "methods_on_the_sign": "they agree", "bonds_cut": {"Si–Cl": 3, "C–Si": 3}, "its_ligands": "It had 1 of its 4 ligands, and took 3 from other atoms.", "atoms_tried": 11, "largest_move_of_the_rest_Å": 0.5, "doubts": ["Some of these results are doubtful; see the notes after them."], "notes_on_the_results": {"doubts": ["In rev-vdW-DF2 the program warned of: unconfirmed state."]}}, {"leaves_as": "CCl₄(g)", "its_unpaired_electrons_in_r²SCAN+rVV10": 0, "energy_eV": {"r²SCAN+rVV10": 11.87, "RPBE": 8.32, "rev-vdW-DF2": 10.79, "HSE06": 10.85}, "methods_on_the_sign": "they agree", "bonds_cut": {"Si–Cl": 4, "C–C": 1, "C–Si": 3}, "net_bonds_gained_by_the_rest": {"C–Si": 1, "Si–Si": 1}, "its_ligands": "It had none of its 4 ligands, and took 4 from other atoms.", "atoms_tried": 11, "largest_move_of_the_rest_Å": 0.8}], "from_the_starting_surface": [{"leaves_as": "Si(g)", "its_unpaired_electrons_in_r²SCAN+rVV10": 2, "energy_eV": {"r²SCAN+rVV10": 12.43, "RPBE": 11.65, "rev-vdW-DF2": 12.36, "HSE06": 12.65}, "methods_on_the_sign": "they agree", "bonds_cut": {"C–Si": 4}, "atoms_tried": 1, "largest_move_of_the_rest_Å": 0.59, "with_the_rest_in_its_lowest_known_form": {"about": "Another calculation reached a lower structure of the remaining atoms, by taking SiH₄ off the surface with added H (4 in the cell). Getting there from this one may take several hops, which weren't calculated.", "energy_eV": {"r²SCAN+rVV10": 11.87, "RPBE": 10.19, "rev-vdW-DF2": 10.94, "HSE06": 11.71}}}]}, "the_modified_layer": {"about": "All in r²SCAN+rVV10, as means over each group. For the surface's own atoms, two numbers are the values before and after the modification. Bonds are judged by distance. A back bond joins two of the starting surface's atoms, other than H and terminal groups, and counts as broken once it's 25% longer or another atom has gone into it. ICOHP (more negative for a stronger covalent bond, and not a bond energy) and the bond order ICOBI come from our DFT code's own, still provisional projection, and compare only between bonds of the same elements. Bader's charges are left out where their basins are in doubt. Löwdin's depend on the projection, and show only trends.", "added_atoms": [{"atoms": "9 Cl, bonded to 1 Si", "height_over_those_Å": 2.03, "Bader_charge_e": -0.77, "Löwdin_charge_e": -0.19, "Cl–Si": {"length_Å": 2.036, "ICOHP_eV": -7.88, "ICOBI": 0.91}}], "lowest_and_highest_added_atom_over_the_starting_top_Å": [0.71, 0.74], "mean_distance_to_the_nearest_like_added_atom_Å": {"Cl": 3.06}, "the_surface's_atoms": [{"atoms": "9 Si, bonded to 1 Cl of the added atoms", "rise_Å": 0.39, "Bader_charge_e": [2.91, 2.91], "change_of_Löwdin_charge_e": -0.05, "back_bonds_an_atom": {"before": 4.0, "kept": 1.8, "broken": 2.2, "new": {"C": 1.2}}, "kept_back_bonds": {"to": "C", "length_Å": [1.873, 1.883], "ICOHP_eV": [-7.27, -7.05], "ICOBI": [0.843, 0.82]}}], "broken_back_bonds_in_the_cell": 27}, "levels_eV": {"about": "The edges are the highest filled and lowest empty levels on the mesh, from the vacuum over the top face. The whole slab's are often states of its untreated back, so the upper half's take only levels with a third or more of their weight above about the starting slab's middle, and can jump by 1 eV or more as a level crosses that share. They are a thin slab's, which may be surface states, and aren't the bulk's ionisation energy or electron affinity.", "edges": {"r²SCAN+rVV10": {"before": {"whole_slab": [-4.09, -1.16], "upper_half": [-4.09, -1.16]}, "after": {"whole_slab": [-5.61, -3.87], "upper_half": [-5.61, -3.87]}}, "HSE06": {"before": {"whole_slab": [-4.46, -0.96], "upper_half": [-4.46, -0.96]}, "after": {"whole_slab": [-6.06, -3.74], "upper_half": [-6.06, -3.74]}}}, "rise_of_the_vacuum_level_over_the_held_atoms'_potential": {"r²SCAN+rVV10": 2.7, "RPBE": 2.6, "rev-vdW-DF2": 2.55, "HSE06": 2.77}}, "other_structures": {"others_that_r²SCAN+rVV10_relaxed_to_within_0.01_to_0.2_eV_a_cell": 2, "some_with_other_sites_or_bonds (which needn't be the next lowest)": [{"r²SCAN+rVV10_energy_above_this_one_eV_a_cell": 2.66, "added_atoms": "9 Cl bonded to 1 C. Broken bonds of the surface's own: 0."}]}, "structure": {"about": "Relaxed in r²SCAN+rVV10, in Cartesian Å, and without its 72 deepest atoms.", "cell": [[10.652, 0.0, 0.0], [-5.326, 9.225, 0.0], [0.0, 0.0, 30.0]], "added": ["Cl 6.21 1.53 13.48", "Cl 0.99 7.66 13.47", "Cl -1.71 2.99 13.47", "Cl 3.29 0.02 13.46", "Cl -1.84 6.18 13.46", "Cl 6.06 4.84 13.45", "Cl 0.93 4.59 13.45", "Cl 3.50 3.12 13.45", "Cl 3.87 9.05 13.45"], "others": ["H 0.89 1.54 12.91", "H 3.55 6.16 12.90", "H -4.43 7.68 12.89", "Si 6.21 1.54 11.45", "Si 0.90 7.68 11.44", "Si 0.89 1.54 11.44", "Si 3.55 6.15 11.44", "Si -1.77 3.06 11.44", "Si 3.52 0.00 11.43", "Si -1.79 6.15 11.43", "Si -4.44 7.69 11.42", "Si 6.20 4.64 11.42", "Si 3.59 9.20 11.42", "Si 3.54 3.08 11.42", "Si 0.90 4.61 11.42", "C 7.10 3.08 10.84", "C 7.11 0.00 10.83", "C -0.89 7.69 10.83", "C 4.44 1.54 10.82", "C -0.89 4.61 10.81", "C -0.89 1.54 10.79", "C 1.77 6.15 10.79", "C 1.78 3.08 10.78", "C 4.43 4.61 10.78", "C -3.55 6.15 10.77", "C 1.77 0.00 10.76", "C 4.44 7.68 10.76", "C 7.10 3.08 9.19", "C 1.78 9.22 9.19", "C -0.89 7.69 9.19", "C 4.44 1.54 9.18", "C -0.89 4.61 9.18", "C 9.76 1.53 9.16", "C 1.77 6.15 9.16", "C 1.78 3.08 9.16", "C 4.44 4.61 9.16", "C -3.55 6.15 9.15", "C 1.77 0.00 9.15", "C 4.44 7.68 9.14"]}, "run_times": ["r²SCAN+rVV10 relaxation of the starting surface in our DFT code, with other functionals' single points (120 atoms): 1,054 s on 16 vCPUs (Intel Xeon).", "r²SCAN+rVV10 relaxations of a gas in our DFT code, with other functionals' single points, 7 runs (1 to 5 atoms): 29 to 470 s each on 8 vCPUs (AMD EPYC).", "relaxations with the treatment undone, on the learned potential PET-MAD-S (1.6): 135 s on 16 vCPUs (AMD EPYC).", "r²SCAN+rVV10 relaxations of the surfaces that products leave behind, in our DFT code, with other functionals' single points, 2 runs (115 to 119 atoms): 2,658 to 11,218 s each on 16 vCPUs (Intel Xeon).", "HSE06 single points in our DFT code, from r²SCAN+rVV10's states, 2 runs (120 atoms): 54 to 111 s each on one H100.", "basin hopping on the learned potentials PET-MAD-XS and PET-MAD-S (1.6), 2 runs (120 atoms): 2,479 to 3,077 s each on 16 vCPUs (AMD EPYC, Intel Xeon).", "random changes to structures, with no calculation: 7 s on 4 vCPUs (AMD EPYC).", "relaxations with a learned potential, and not DFT, 5 runs (120 atoms): 1 to 25 s each on one shared H100.", "r²SCAN+rVV10 relaxations of a coverage's candidates in our DFT code, with other functionals' single points (120 atoms): 1,912 s on 16 vCPUs (Intel Xeon).", "a look for atoms to remove, on the learned potential PET-MAD-S (1.6): 38 s on 16 vCPUs (AMD EPYC 9755)."]}